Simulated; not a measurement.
{"formula": "Cs4KHg3F12", "space_group": "Im-3m", "property": "electric field gradients and quadrupole couplings", "method": {"name": "r²SCAN", "program": "dft", "known_error": "These runs use the DFT code's usual PAW data, as the ground state did."}, "notes": ["The gradients are for atoms at rest. Vzz is the tensor's principal value of largest size. A coupling is the size of eQVzz/h, for the isotope's tabulated quadrupole moment Q (Stone, IAEA, INDC(NDS)-0833, 2021). A site's number counts its element's sites in the structure's order.", "Spin–orbit coupling is left out, which can move the gradients at and beside Hg. In our tests it moved some heavy elements' by next to nothing, and Bi's in Bi₂Se₃ by over half.", "We haven't compared a gradient at Hg with measurement, so the known error doesn't cover it.", "The gradients are those of the magnetic state, whose order, uneven filling of the orbitals or slight distortion can give a site a gradient or an asymmetry that the structure's symmetry forbids. Where it makes a site's atoms differ, the largest is given. An NQR line leaves out the hyperfine field of that order, which would split it.", "The remaining notes are on the crystal's structure and ground state.", "Without a U, r²SCAN can turn an insulating oxide or halide with moments into a metal.", "r²SCAN can give a metal moments that are too large, or that the real one lacks, and can choose the wrong order."], "caution": "Some of these results are doubtful; see the notes after them.", "values": {"sites": {"Cs": {"Vzz_1e21_V_per_m2": 2.39, "asymmetry": 0.0, "isotope": "133Cs", "quadrupole_coupling_size_MHz": 0.198, "highest_NQR_line_MHz": 0.042}, "K": {"Vzz_1e21_V_per_m2": 0.0}, "Hg": {"Vzz_1e21_V_per_m2": -13.8, "asymmetry": 0.0, "Vzz_axis": "along ⟨100⟩ (towards a neighbouring F)", "isotope": "201Hg", "quadrupole_coupling_size_MHz": 129, "highest_NQR_line_MHz": 64.5}, "F1": {"Vzz_1e21_V_per_m2": 12.4, "asymmetry": 0.0}, "F2": {"Vzz_1e21_V_per_m2": 12.2, "asymmetry": 0.0}}}, "structure": {"cell": {"a": 9.269}, "sites": [["Cs", "8c", 0.25, 0.25, 0.25], ["K", "2a", 0, 0, 0], ["Hg", "6b", 0, 0.5, 0.5], ["F", "12d", 0.25, 0, 0.5], ["F", "12e", 0.2709, 0, 0]], "relaxed_in": "r²SCAN", "starting_structure": "a calculated one from the Alexandria database"}, "ground_state": {"method": "r²SCAN", "program": "dft", "energy_above_hull_meV_per_atom": 0, "magnetic_order": "ferromagnetic", "kind_of_order_is_decided_in_this_method": false}, "notes_on_the_results": {"notes": ["Among the atoms of Hg, Vzz lies along 3 different directions.", "At Cs, F1 and F2, a coarser mesh of k-points may change the gradient by up to a quarter, or by 0.04 × 10²¹ V/m² where it is small.", "The remaining notes are on the crystal's structure and ground state.", "The ground state's Fermi level lies about 0.2 eV below a gap of about 2.8 eV, with 1 hole between them for every 20 atoms. A functional without exact exchange, or a high symmetry, can spread out a carrier that the real crystal traps."]}, "run_times": {"this_property": ["r²SCAN single point with electric field gradients (20 atoms, 8×8×8 k-mesh, spin-polarised): 50 s on 4 vCPUs (Intel Xeon).", "r²SCAN single point with electric field gradients on a coarser k-mesh as a check (20 atoms, 6×6×6 k-mesh, spin-polarised): 44 s on 4 vCPUs (Intel Xeon).", "Together these used 6.3 vCPU-minutes."]}}